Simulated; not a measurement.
{"material": "AgMg(110) on ZrO₂(210) (polar orthorhombic hafnia structure)", "family": "metal films on oxides and halides", "design": {"metal": "AgMg(110)", "substrate": "o-ZrO2(210)"}, "interface": "AgMg(110) on ZrO₂(210) (polar orthorhombic hafnia structure)", "metal_structure": "caesium chloride", "model": "A clean film on a clean face, at 0 K. It is strained to a common cell with at least six of its atoms to a layer, and never to a smaller one or a multiple of that, even where the two lattices match, so it usually meets the face at many different sites. The work of adhesion is the work to part them, or twice the metal's surface energy if that is less. The contact angle follows from it by the Young–Dupré equation.", "method": "r²SCAN+rVV10 with PAW at 450 eV, in the DFT code. The learned potential PET-MAD searched for the face's reconstruction and the film's placing, and DFT relaxed the lowest that it found, with the ceramic's lower half held and the film's outer layers rigid. There is no dipole correction. Each material's crystal and surface energy, and an insulator's band edges, were calculated once beforehand, and aren't among this design's timed runs.", "check_against_measurements": {"summary": "The work of adhesion was compared with published wetting, mostly read at second hand (Harding 1970, Ogino 1973, Li 1992, Gladkikh 2015, and others). Nearly all is of liquid drops, whose works were divided by 0.78, the median ratio of the liquids' measured tensions to the calculated surface energies. On 46 pairs, changes were 0.73 J/m² off, against 0.84 for predicting none, but changes of substrate alone were no better than predicting none, and Fe, Co and Ni on silica came out about 1 J/m² too low. So the least change is supported only for a change of metal. A single contact angle, fitted to all pairs, does better, at 0.60. Pairs that reacted in the laboratory were left out, though some are allowed here, such as Ti on MgO. The angle was not scored, and the height and the barrier are unchecked. Three pairs that were found later, on Y₂O₃ and BaTiO₃, were missed by 0.4 to 0.6 J/m², and leave those figures nearly as they are. Only 16 of the listed crystals were compared, so the rest are unchecked, as are films of Sb, Bi and compounds.", "properties": {"work of adhesion": {"bar": "missed, with an error in a change of 0.73 J/m² where at most 0.45 was allowed, and 73% of signs right where 80% were needed", "least_change_taken_as_resolved": "0.8 J/m²"}}, "failed": {"a work of adhesion's change between two substrates": "an error in a change of 0.68 J/m², against a bar of 0.45 and 0.60 for predicting no change"}}, "known_limit": "The work to part is the strained film's, while the metal's surface energy is the unstrained one. The contact angle, the cap on the work of adhesion and any interface energy therefore mix the two, and may be biased where the strain changes the film's area by over 5%, as it does in this cell. The size of that bias wasn't calculated.", "warnings": ["The film is perfectly ordered, and none of its elements is let gather at a face. Its contact angle is only formal.", "To fit the cell, the film is strained by over 7% in one direction, far more than a thick film would hold. The work to part is that strained film's, while the metal's surface energy, which sets the contact angle and caps the work of adhesion, is the unstrained one."], "caution": "Some of these results are doubtful; see the notes after them.", "work_of_adhesion_J_per_m2": 1.37, "work_to_part_J_per_m2": 1.37, "work_to_part_before_sides_relax_J_per_m2": 2.2, "work_to_part_by_PET_MAD_J_per_m2": 1.36, "contact_angle_degrees": 75, "metal_surface_energy_J_per_m2": 1.09, "ceramic_surface_energy_mean_of_both_faces_J_per_m2": 1.75, "first_layer_above_highest_ceramic_atom_angstrom": 1.65, "first_layer_to_nearest_ceramic_atom": {"Ag–O": {"least_angstrom": 2.92, "mean_angstrom": 3.22}, "Ag–Zr": {"least_angstrom": 2.8, "mean_angstrom": 3.12}, "Mg–O": {"least_angstrom": 1.98, "mean_angstrom": 2.05}, "Mg–Zr": {"least_angstrom": 2.99, "mean_angstrom": 3.24}}, "in_the_top_angstrom_of_a_cell_of_the_bare_face": "4 O and 2 Zr", "area_angstrom2": 116.1, "film_principal_strains": [0.0936, -0.0081], "angle_as_laid_between_film_shortest_in_plane_bond_and_face_shortest_repeat_degrees": 32.7, "k_mesh": [5, 1, 1], "electron_barrier_with_HSE06_edges_eV": 1.1, "ceramic_HSE06_gap_on_its_mesh_eV": 5.52, "barrier_range_over_the_middle_atoms_eV": 0.66, "barrier_definition": "The bulk's HSE06 conduction edge, lined up on the electrostatic potential at the slab's middle atoms, less the slab's r²SCAN+rVV10 Fermi level. The range is the span of those atoms' line-ups. That span is between single sites of a thin, relaxed slab, and isn't the mean's error. In 173 test designs the innermost atoms alone moved the mean by at most about 0.25 eV.", "bulk_HSE06_and_r2SCAN_edges_seconds_on_16_CPUs": 137, "crystals": ["ZrO₂ is indexed in Pca21, with a = 5.271 Å, b = 5.061 Å, c = 5.084 Å, as DFT relaxed it. It started from the Materials Project's entry mp-556605, which PET-MAD relaxed first.", "AgMg is indexed in Pm-3m, with a = 3.288 Å, as DFT relaxed it. It started from the Crystallography Open Database's entry 1509456, which PET-MAD relaxed first."], "structure_relaxed_by_PET_MAD": {"cell_angstrom": [[0.0, 5.084, 0.0], [-22.826, 0.0, 0.0], [0.0, 0.0, 28.688]], "elements": ["O", "O", "Zr", "Zr", "Zr", "Zr", "O", "O", "O", "O", "O", "O", "O", "O", "O", "O", "O", "O", "Zr", "Zr", "Zr", "Zr", "O", "O", "O", "O", "Zr", "Zr", "Zr", "Zr", "O", "O", "O", "O", "O", "O", "O", "O", "O", "O", "O", "O", "Zr", "Zr", "Zr", "Zr", "O", "O", "O", "O", "Zr", "Zr", "Zr", "Zr", "O", "O", "O", "O", "O", "O", "O", "O", "O", "O", "O", "O", "Zr", "Zr", "Zr", "Zr", "O", "O", "O", "O", "Zr", "Zr", "Zr", "Zr", "O", "O", "O", "O", "O", "O", "O", "O", "O", "O", "O", "O", "Zr", "Zr", "Zr", "Zr", "O", "O", "Mg", "Mg", "Mg", "Mg", "Mg", "Mg", "Mg", "Ag", "Ag", "Ag", "Ag", "Ag", "Ag", "Ag", "Mg", "Mg", "Mg", "Mg", "Mg", "Mg", "Mg", "Ag", "Ag", "Ag", "Ag", "Ag", "Ag", "Ag", "Mg", "Mg", "Mg", "Mg", "Mg", "Mg", "Mg", "Ag", "Ag", "Ag", "Ag", "Ag", "Ag", "Ag", "Mg", "Mg", "Mg", "Mg", "Mg", "Mg", "Mg", "Ag", "Ag", "Ag", "Ag", "Ag", "Ag", "Ag"], "positions_angstrom": [[-1.14, 0.905, 5.537], [-12.553, 0.905, 5.537], [-11.19, 2.089, 6.309], [-22.603, 2.089, 6.309], [-5.427, 0.148, 6.143], [-16.84, 0.148, 6.143], [-6.975, 1.186, 5.5], [-18.388, 1.186, 5.5], [-3.834, 1.357, 6.306], [-15.247, 1.357, 6.306], [-3.708, 3.948, 6.546], [-15.121, 3.948, 6.546], [-9.582, 0.937, 6.485], [-20.995, 0.937, 6.485], [-9.53, 3.463, 6.622], [-20.943, 3.463, 6.622], [-6.193, 3.498, 6.89], [-17.606, 3.498, 6.89], [-7.883, 2.297, 6.917], [-19.296, 2.297, 6.917], [-2.206, 0.11, 7.046], [-13.618, 0.11, 7.046], [-0.918, 3.475, 7.254], [-12.331, 3.475, 7.254], [-5.745, 0.954, 7.963], [-17.158, 0.954, 7.963], [-4.341, 2.63, 7.973], [-15.754, 2.63, 7.973], [-9.827, 4.919, 8.22], [-21.24, 4.919, 8.22], [-0.275, 0.998, 8.043], [-11.688, 0.998, 8.043], [-8.247, 1.211, 8.626], [-19.659, 1.211, 8.626], [-8.144, 3.771, 8.846], [-19.556, 3.771, 8.846], [-2.832, 1.285, 8.72], [-14.245, 1.285, 8.72], [-2.765, 3.809, 9.026], [-14.178, 3.809, 9.026], [-10.61, 3.28, 9.332], [-22.022, 3.28, 9.332], [-1.084, 2.549, 9.271], [-12.496, 2.549, 9.271], [-6.64, 0.007, 9.559], [-18.053, 0.007, 9.559], [-5.507, 3.253, 9.575], [-16.92, 3.253, 9.575], [-10.095, 0.758, 10.323], [-21.502, 0.733, 10.308], [-8.895, 2.493, 10.335], [-20.313, 2.499, 10.336], [-3.009, 0.059, 10.576], [-14.428, 0.032, 10.577], [-4.894, 0.793, 10.57], [-16.311, 0.759, 10.597], [-1.358, 1.299, 10.939], [-12.776, 1.269, 10.893], [-1.28, 3.847, 11.169], [-12.654, 3.813, 11.165], [-7.393, 1.201, 11.084], [-18.799, 1.207, 11.109], [-7.23, 3.729, 11.338], [-18.701, 3.747, 11.312], [-3.802, 3.602, 11.918], [-15.175, 3.499, 11.87], [-5.586, 2.446, 11.656], [-17.048, 2.459, 11.639], [-11.134, -0.003, 11.884], [-22.514, 0.006, 11.884], [-9.768, 3.444, 12.0], [-21.286, 3.355, 11.937], [-3.248, 1.063, 12.691], [-14.534, 0.872, 12.676], [-1.916, 2.658, 12.75], [-13.335, 2.578, 12.722], [-7.61, 4.894, 12.949], [-18.976, 4.893, 12.968], [-9.34, 0.853, 13.006], [-20.804, 0.81, 13.02], [-5.993, 1.009, 13.181], [-17.339, 0.998, 13.237], [-5.906, 3.577, 13.601], [-17.282, 3.562, 13.431], [-0.524, 1.256, 13.426], [-11.798, 1.335, 13.265], [-0.266, 3.797, 13.602], [-11.768, 3.803, 13.692], [-8.471, 3.661, 14.528], [-19.846, 3.532, 14.291], [-10.134, 2.494, 13.848], [-21.535, 2.492, 13.914], [-4.352, 4.893, 13.798], [-15.763, 4.802, 13.739], [-2.718, 3.698, 14.422], [-14.335, 3.281, 14.449], [-15.509, 2.496, 15.923], [-19.318, 3.088, 16.128], [-23.753, 5.022, 15.032], [-25.872, 2.762, 16.148], [-29.377, 3.283, 15.528], [-32.235, 3.922, 16.376], [-35.466, 4.003, 15.53], [-17.787, 0.646, 16.334], [-20.906, 0.549, 16.33], [-22.585, 2.765, 16.657], [-27.822, 0.721, 16.389], [-30.749, 1.12, 16.52], [-33.715, 1.437, 16.484], [-37.899, 0.03, 16.569], [-16.209, 1.007, 18.732], [-19.365, 0.987, 18.589], [-22.827, 0.504, 18.426], [-25.968, 0.54, 18.478], [-29.204, 0.613, 18.695], [-32.435, 0.799, 18.722], [-35.811, 0.981, 18.363], [-17.559, 3.497, 18.255], [-20.776, 3.617, 18.56], [-24.502, 3.101, 18.577], [-27.658, 3.148, 18.261], [-30.683, 3.236, 18.514], [-34.327, 3.67, 18.25], [-37.328, 3.389, 18.593], [-16.149, 3.222, 20.863], [-19.41, 3.222, 20.863], [-22.671, 3.222, 20.863], [-25.932, 3.222, 20.863], [-29.192, 3.222, 20.863], [-32.453, 3.222, 20.863], [-35.714, 3.222, 20.863], [-17.78, 0.679, 20.864], [-21.04, 0.679, 20.864], [-24.301, 0.679, 20.864], [-27.562, 0.679, 20.864], [-30.823, 0.679, 20.864], [-34.084, 0.679, 20.864], [-37.344, 0.679, 20.864], [-16.149, 0.679, 23.188], [-19.41, 0.679, 23.188], [-22.671, 0.679, 23.188], [-25.932, 0.679, 23.188], [-29.192, 0.679, 23.188], [-32.453, 0.679, 23.188], [-35.714, 0.679, 23.188], [-17.78, 3.222, 23.188], [-21.04, 3.222, 23.188], [-24.301, 3.222, 23.188], [-27.562, 3.222, 23.188], [-30.823, 3.222, 23.188], [-34.084, 3.222, 23.188], [-37.344, 3.222, 23.188]]}, "structure_relaxed_by_DFT": {"cell_angstrom": [[0.0, 5.084, 0.0], [-22.826, 0.0, 0.0], [0.0, 0.0, 28.688]], "elements": ["O", "O", "Zr", "Zr", "Zr", "Zr", "O", "O", "O", "O", "O", "O", "O", "O", "O", "O", "O", "O", "Zr", "Zr", "Zr", "Zr", "O", "O", "O", "O", "Zr", "Zr", "Zr", "Zr", "O", "O", "O", "O", "O", "O", "O", "O", "O", "O", "O", "O", "Zr", "Zr", "Zr", "Zr", "O", "O", "O", "O", "Zr", "Zr", "Zr", "Zr", "O", "O", "O", "O", "O", "O", "O", "O", "O", "O", "O", "O", "Zr", "Zr", "Zr", "Zr", "O", "O", "O", "O", "Zr", "Zr", "Zr", "Zr", "O", "O", "O", "O", "O", "O", "O", "O", "O", "O", "O", "O", "Zr", "Zr", "Zr", "Zr", "O", "O", "Mg", "Mg", "Mg", "Mg", "Mg", "Mg", "Mg", "Ag", "Ag", "Ag", "Ag", "Ag", "Ag", "Ag", "Mg", "Mg", "Mg", "Mg", "Mg", "Mg", "Mg", "Ag", "Ag", "Ag", "Ag", "Ag", "Ag", "Ag", "Mg", "Mg", "Mg", "Mg", "Mg", "Mg", "Mg", "Ag", "Ag", "Ag", "Ag", "Ag", "Ag", "Ag", "Mg", "Mg", "Mg", "Mg", "Mg", "Mg", "Mg", "Ag", "Ag", "Ag", "Ag", "Ag", "Ag", "Ag"], "positions_angstrom": [[-1.14, 0.905, 5.537], [-12.553, 0.905, 5.537], [-11.19, 2.089, 6.309], [-22.603, 2.089, 6.309], [-5.427, 0.148, 6.143], [-16.84, 0.148, 6.143], [-6.975, 1.186, 5.5], [-18.388, 1.186, 5.5], [-3.834, 1.357, 6.306], [-15.247, 1.357, 6.306], [-3.708, 3.948, 6.546], [-15.121, 3.948, 6.546], [-9.582, 0.937, 6.485], [-20.995, 0.937, 6.485], [-9.53, 3.463, 6.622], [-20.943, 3.463, 6.622], [-6.193, 3.498, 6.89], [-17.606, 3.498, 6.89], [-7.883, 2.297, 6.917], [-19.296, 2.297, 6.917], [-2.206, 0.11, 7.046], [-13.618, 0.11, 7.046], [-0.918, 3.475, 7.254], [-12.331, 3.475, 7.254], [-5.745, 0.954, 7.963], [-17.158, 0.954, 7.963], [-4.341, 2.63, 7.973], [-15.754, 2.63, 7.973], [-9.827, 4.919, 8.22], [-21.24, 4.919, 8.22], [-0.275, 0.998, 8.043], [-11.688, 0.998, 8.043], [-8.247, 1.211, 8.626], [-19.659, 1.211, 8.626], [-8.144, 3.771, 8.846], [-19.556, 3.771, 8.846], [-2.832, 1.285, 8.72], [-14.245, 1.285, 8.72], [-2.765, 3.809, 9.026], [-14.178, 3.809, 9.026], [-10.61, 3.28, 9.332], [-22.022, 3.28, 9.332], [-1.084, 2.549, 9.271], [-12.496, 2.549, 9.271], [-6.64, 0.007, 9.559], [-18.053, 0.007, 9.559], [-5.507, 3.253, 9.575], [-16.92, 3.253, 9.575], [-10.092, 0.749, 10.287], [-21.495, 0.713, 10.278], [-8.892, 2.485, 10.357], [-20.317, 2.492, 10.36], [-3.012, 0.054, 10.608], [-14.423, 0.029, 10.6], [-4.892, 0.791, 10.533], [-16.307, 0.757, 10.566], [-1.345, 1.291, 10.915], [-12.763, 1.261, 10.861], [-1.28, 3.842, 11.16], [-12.644, 3.808, 11.147], [-7.382, 1.216, 11.054], [-18.787, 1.227, 11.089], [-7.215, 3.743, 11.344], [-18.708, 3.773, 11.32], [-3.802, 3.591, 11.894], [-15.162, 3.484, 11.84], [-5.588, 2.435, 11.677], [-17.053, 2.469, 11.647], [-11.129, -0.008, 11.882], [-22.518, -0.005, 11.89], [-9.754, 3.444, 11.983], [-21.325, 3.315, 11.912], [-3.258, 1.049, 12.653], [-14.511, 0.858, 12.645], [-1.923, 2.654, 12.761], [-13.339, 2.587, 12.736], [-7.622, 4.864, 12.987], [-18.959, 4.905, 13.018], [-9.331, 0.862, 12.954], [-20.808, 0.785, 12.979], [-5.974, 0.976, 13.129], [-17.29, 1.012, 13.194], [-5.897, 3.542, 13.613], [-17.261, 3.568, 13.423], [-0.527, 1.249, 13.421], [-11.799, 1.331, 13.241], [-0.266, 3.805, 13.593], [-11.768, 3.816, 13.661], [-8.487, 3.631, 14.477], [-19.827, 3.47, 14.207], [-10.149, 2.478, 13.848], [-21.541, 2.476, 13.905], [-4.364, 4.88, 13.806], [-15.746, 4.812, 13.737], [-2.723, 3.685, 14.398], [-14.33, 3.283, 14.43], [-15.538, 2.583, 15.976], [-19.284, 3.095, 16.076], [-23.748, 5.019, 15.056], [-25.803, 2.788, 16.18], [-29.35, 3.264, 15.586], [-32.243, 3.936, 16.351], [-35.428, 4.106, 15.527], [-17.803, 0.586, 16.301], [-20.888, 0.535, 16.284], [-22.538, 2.857, 16.635], [-27.8, 0.769, 16.363], [-30.712, 1.086, 16.482], [-33.692, 1.448, 16.455], [-37.838, 0.107, 16.527], [-16.193, 0.975, 18.694], [-19.36, 1.019, 18.547], [-22.813, 0.527, 18.34], [-25.947, 0.498, 18.42], [-29.189, 0.559, 18.654], [-32.424, 0.784, 18.685], [-35.775, 0.967, 18.323], [-17.601, 3.478, 18.274], [-20.726, 3.642, 18.531], [-24.445, 3.093, 18.571], [-27.664, 3.113, 18.251], [-30.672, 3.197, 18.466], [-34.289, 3.58, 18.303], [-37.321, 3.418, 18.552], [-16.136, 3.23, 20.808], [-19.397, 3.23, 20.808], [-22.658, 3.23, 20.808], [-25.919, 3.23, 20.808], [-29.18, 3.23, 20.808], [-32.44, 3.23, 20.808], [-35.701, 3.23, 20.808], [-17.767, 0.688, 20.808], [-21.028, 0.688, 20.808], [-24.288, 0.688, 20.808], [-27.549, 0.688, 20.808], [-30.81, 0.688, 20.808], [-34.071, 0.688, 20.808], [-37.332, 0.688, 20.808], [-16.136, 0.688, 23.132], [-19.397, 0.688, 23.132], [-22.658, 0.688, 23.132], [-25.919, 0.688, 23.132], [-29.18, 0.688, 23.132], [-32.44, 0.688, 23.132], [-35.701, 0.688, 23.132], [-17.767, 3.23, 23.132], [-21.028, 3.23, 23.132], [-24.288, 3.23, 23.132], [-27.549, 3.23, 23.132], [-30.81, 3.23, 23.132], [-34.071, 3.23, 23.132], [-37.332, 3.23, 23.132]]}, "notes_on_the_results": {"warnings": ["The first layer's atoms have moved sideways against one another by 1.0 Å in rms, so that layer has turned or rearranged under the rest of the film, and the results are for that structure. In PET-MAD this placing takes 1.36 J/m² to part, against a median of 1.36 for all 16."]}, "run_times": ["search of a film's placings with PET-MAD (152 atoms): 298 s on 16 vCPUs (AMD EPYC).", "r²SCAN+rVV10 relaxation of a slab, 5 runs (56 to 152 atoms): 23 to 490 s each on 16 vCPUs (AMD EPYC).", "r²SCAN+rVV10 levels of a slab (152 atoms): 61 s on 16 vCPUs (AMD EPYC)."]}